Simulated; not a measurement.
{"formula": "NiRuSi2", "space_group": "P2_1", "property": "relaxed structure and formation energy", "method": {"name": "r²SCAN", "program": "dft", "known_error": "On alloys and other crystals with few anions or none in our tests, it missed measured formation enthalpies by 0.05 eV per atom and volumes by 1.5% on average. Its competing phases and elements may have used one too. Put on one zero, their energies agreed within 0.13 meV per atom in nine of ten, but about one magnetic run in fifty ended in another state."}, "notes": ["A learned potential took the relaxation's first steps, and DFT finished it. No distortion of lower symmetry was looked for, except any that an order of spins or orbitals brings, so the crystal may be unstable against one.", "The hull is built from a list of measured and predicted phases of these elements, in the same method. Most of those were relaxed by a learned potential and then loosely by DFT, which in a few left the potential's cell as it was.", "In our tests the cohesive energies of 22 transition metals missed by 0.4 eV per atom on average, and a compound carries its elements' errors in proportion.", "A label such as Si1 counts that element's sites, in the structure's order.", "The formation energy is relative to ferromagnetic fcc Ni, hcp Ru and diamond Si.", "Our list of phases has no other structure of this formula, so none was compared."], "caution": "Some of these results are doubtful; see the notes after them.", "structure": {"cell": {"a": 4.566, "b": 4.611, "c": 4.56, "beta": 89.93}, "sites": [["Ni", "2a", 0.1435, 0, 0.101], ["Ru", "2a", 0.3486, 0.7093, 0.6218], ["Si", "2a", 0.152, 0.1965, 0.5929], ["Si", "2a", 0.3296, 0.51, 0.0995]], "relaxed_in": "r²SCAN", "before_relaxation": {"source": "a guess, made by putting other elements into another crystal's structure, and relaxing or resizing it with learned potentials", "space_group": "P2_1", "cell": {"a": 4.571, "b": 4.593, "c": 4.577, "beta": 90.22}, "sites": [["Ni", "2a", 0.1433, 0, 0.1043], ["Ru", "2a", 0.3483, 0.7117, 0.6202], ["Si", "2a", 0.1539, 0.2, 0.5939], ["Si", "2a", 0.3274, 0.5107, 0.0982]]}}, "values": {"formation_energy_eV_per_atom": -0.592, "energy_above_hull_meV_per_atom": 0, "cohesive_energy_eV_per_atom": 5.66, "band_gap_eV": 0.0, "states_at_fermi_level_per_eV_per_atom": 0.1, "unenhanced_sommerfeld_coefficient_mJ_per_K2_per_mol_of_atoms": 0.25, "density_g_per_cm3": 7.47, "volume_Å3_per_atom": 12.0, "magnetic_order": "none", "dimensions_of_bonding": 3, "is_polar": true, "nearest_neighbours_Å": {"Ni–Si": 2.35, "Ru–Si": 2.37}, "neighbours": {"Ni": "7 Si at 2.35 to 2.57 Å, 4 Ru at 2.73 to 2.88 Å and 2 Ni at 2.81 Å", "Ru": "7 Si at 2.37 to 2.55 Å, 4 Ni at 2.73 to 2.88 Å and 2 Ru at 2.91 Å", "Si1": "3 Ni (1 at 2.39, 1 at 2.42 and 1 at 2.49 Å), 4 Ru at 2.42 to 2.53 Å and 6 Si at 2.74 to 2.88 Å", "Si2": "4 Ni at 2.35 to 2.57 Å, 3 Ru (1 at 2.37, 1 at 2.39 and 1 at 2.55 Å) and 6 Si at 2.74 to 2.93 Å"}, "lowest_mixture_of_other_formulas": [{"formula": "Ru2Si3", "space_group": "Pbcn", "share_of_atoms": 0.625, "formation_energy_eV_per_atom": -0.623, "structure_is_from": "the Materials Project"}, {"formula": "Ni2Si", "space_group": "Pnma", "share_of_atoms": 0.375, "formation_energy_eV_per_atom": -0.529, "structure_is_from": "the Materials Project"}], "energy_above_that_mixture_meV_per_atom": -4}, "notes_on_the_results": {"notes": ["The states at the Fermi level are averaged over about 0.1 eV. Its bands overlap so little that this average may be what gives it most of them, so they and the Sommerfeld coefficient are only rough.", "The relaxed crystal is itself among the listed phases, one built by analogy with a form of MnNiSi₂.", "No lower state came from starting with parallel spins.", "It has no gap, as the valence and conduction bands overlap, by at least 0.16 eV.", "Its bands, in r²SCAN, touch or overlap only slightly, and that functional can close a real gap."]}, "run_times": {"relaxation_and_ground_state": ["The learned potential PET-OMat, first guess at the structure, which DFT may not use (8 atoms): 9 s on 4 vCPUs (AMD EPYC).", "r²SCAN single point, 4 runs (8 atoms): from 13 s (96 k-points, spin-polarised) to 27 s (320 k-points, spin-polarised, light settings) on 4 vCPUs (AMD EPYC), summing to 75 s.", "r²SCAN single point (8 atoms, 896 k-points): 12 s on 16 vCPUs (AMD EPYC).", "r²SCAN relaxation, 2 runs (8 atoms): 8 s (200 k-points, 6 steps) and 10 s (392 k-points, 3 steps) on 16 vCPUs (AMD EPYC).", "r²SCAN single point with band energies, 2 runs (8 atoms, 432 k-points): 20 s (bands at 562 k-points) and 52 s (bands at 2,074 k-points) on 16 vCPUs (AMD EPYC).", "r²SCAN single point with band energies, 2 runs (8 atoms, 432 k-points): 17 s (bands at 46 k-points) and 18 s (bands at 15 k-points) on 4 vCPUs (AMD EPYC).", "Together these used 35 vCPU-minutes."]}}